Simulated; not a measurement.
{"formula": "VRhAs", "space_group": "Pnma", "property": "Bader charges", "method": {"name": "r²SCAN, with Bader's analysis of the density", "program": "our DFT code", "known_error": "In our tests on over 100 crystals, our DFT code's and VASP's mean charges of an element differed by 0.01 e in the median, and by about 0.3 e at most, in perchlorates, where our DFT code's match a calculation with all the electrons."}, "notes": ["A Bader charge is not an oxidation state: in a salt it's usually smaller, and in an alloy it also counts how the atoms share the space.", "Our own script averages the atoms' charges, and gives any maximum of the density on a bond between two like atoms of a non-metal or metalloid to those atoms.", "The remaining notes are on the crystal's structure and ground state.", "r²SCAN can choose the wrong magnetic order, or give one to a crystal that really has none."], "caution": "The crystal's structure or ground state is in some doubt; see the notes after the results.", "structure": {"cell": {"a": 6.254, "b": 3.879, "c": 7.267}, "sites": [["V", "4c", 0.0299, 0.25, 0.1787], ["Rh", "4c", 0.1461, 0.25, 0.5633], ["As", "4c", 0.2538, 0.25, 0.8781]], "relaxed_in": "r²SCAN", "starting_structure": "a calculated one from the Materials Project"}, "values": {"mean_charges_e": {"V": 1.15, "Rh": -0.58, "As": -0.57}, "mean_basin_volumes_Å3": {"V": 10.9, "Rh": 16.6, "As": 16.5}}, "ground_state": {"method": "r²SCAN", "program": "our DFT code", "energy_above_hull_meV_per_atom": 0, "magnetic_order": "antiferromagnetic"}, "notes_on_the_results": {"notes": ["The remaining notes are on the crystal's structure and ground state.", "Calculated moments can open a gap as narrow as this crystal's in one that is really a metal, as r²SCAN's do in TaSe₂, though a real gap may also be wider."]}, "run_times": {"this_property": ["Our DFT code, r²SCAN single point with Bader charges (12 atoms, 224 k-points, spin-polarised): 1.9 min on 4 vCPUs (AMD EPYC)."]}}